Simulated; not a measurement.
{"formula": "YAl3Ge3", "space_group": "R-3", "property": "Bader charges", "method": {"name": "r²SCAN, with Bader's analysis of the density", "program": "our DFT code", "known_error": "In our tests on over 100 crystals, our DFT code's and VASP's mean charges of an element differed by 0.01 e in the median, and by about 0.3 e at most, in perchlorates, where our DFT code's match a calculation with all the electrons."}, "notes": ["A Bader charge is not an oxidation state: in a salt it's usually smaller, and in an alloy it also counts how the atoms share the space.", "Our own script averages the atoms' charges, and gives any maximum of the density on a bond between two like atoms of a non-metal or metalloid to those atoms.", "Electrons between the atoms, as in an electride, count as an atom's unless the density has a maximum there."], "values": {"mean_charges_e": {"Y": 1.74, "Al": 1.76, "Ge": -2.34}, "mean_basin_volumes_Å3": {"Y": 16.2, "Al": 9.1, "Ge": 36.6}}, "structure": {"cell": {"a": 7.178, "c": 20.604}, "sites": [["Y", "6c", 0, 0, 0.1662], ["Al", "18f", 0.0027, 0.3339, 0.6224], ["Ge", "18f", 0.0016, 0.3314, 0.4169]], "relaxed_in": "r²SCAN", "starting_structure": "a calculated one from the Alexandria database"}, "ground_state": {"method": "r²SCAN", "program": "our DFT code", "energy_above_hull_meV_per_atom": 0, "magnetic_order": "none"}, "run_times": {"this_property": ["Our DFT code, r²SCAN single point with Bader charges (14 atoms, 7×7×7 k-mesh): 14 s on 16 vCPUs (AMD EPYC)."]}}